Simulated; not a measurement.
{"material": "monolayer GaS on ZrTe₂", "family": "contacts to monolayer semiconductors", "design": {"channel": "GaS", "contact": "ZrTe2", "face": null}, "system": "monolayer GaS on ZrTe₂", "channel": "GaS", "contact": "ZrTe₂", "contact_structure": "1T", "contact_face": "(0001)", "method": "One unstrained sheet on a slab of the contact, relaxed in r²SCAN+rVV10 by our DFT code, with 0.1 eV of Gaussian smearing, from a structure that the learned potential PET-MAD had chosen and relaxed. The free sheet's HSE06 band edges, with spin–orbit shifts from r²SCAN in VASP, are placed by the electrostatic potential at the sheet's innermost atoms. The values are the cells' weighted mean.", "check_against_measurements": {"summary": "Against published spectra of 18 monolayers on clean conductors (such as those of Bruix et al.), hole barriers were 0.20 eV off (root mean square, and 0.64 at worst), and the change from one channel to another 0.13 eV off, while three monolayer transistors' electron barriers (Xing et al. and Liu et al.) were 0.16 to 0.63 eV under the calculated ones. The change from one contact to another is much less sure: in those spectra it was 0.23 eV off, no better than predicting no change (0.20), and in devices, mostly of thicker flakes that were calculated as one sheet, it was 0.34 eV off against 0.42, a gain that rests on one laboratory's series, with only 5 of 14 large calculated changes measured at half their size or more. One more measured contact gave no result, as its relaxation didn't settle. A later comparison, with one spectrum each of MoSSe, WSSe, PtTe₂, phosphorene, arsenene and PbI₂ (such as that of Sakano et al.), was worse: their hole barriers were 0.38 eV off (0.73 for phosphorene), and a change of channel 0.41 eV, against 0.73 for predicting none. Beyond those, only the dichalcogenides of Mo and W, PtSe₂, InSe and GaSe were compared. The other properties, the metallic compounds and most of the other contacts weren't.", "properties": {"electron barrier": {"bar": "missed, with an error of 0.23 eV in a change of contact in spectra, against 0.20 for predicting no change, though it met the bar in devices and, over all the spectra, for a change of channel", "least_change_taken_as_resolved": "0.45 eV"}, "hole barrier": {"bar": "missed, with an error of 0.23 eV in a change of contact in spectra, against 0.20 for predicting no change, though it met the bar in devices and, over all the spectra, for a change of channel", "least_change_taken_as_resolved": "0.45 eV"}}, "failed": {"a barrier's change between two contacts, against spectra": "an error in a change of 0.23 eV, against a bar of 0.40 and 0.20 for predicting no change, though it beat that against devices"}}, "limits": "This is an ideal, clean and static contact to an undoped sheet, unlike a metal that is evaporated straight onto one. The free sheet's edges are moved rigidly, which leaves out the contact's screening of the gap and the mixing of their states. Barriers read from transistors can be far lower. Only pure Fe, Co and Ni have spin, and no charge density wave is looked for, though a contact's free top layer can relax into one. The sheet can shift one thin slab's work function by up to about 0.3 eV.", "definitions": "The electron barrier is the sheet's conduction edge less the Fermi level, and the hole barrier the Fermi level less its valence edge. The spacing is between the two facing planes of atoms. The work of separation parts the two without letting either relax.", "free_sheet": {"structure": "GaSe type", "lattice_A": [3.576, 3.576], "ionisation_energy_eV": 6.808, "electron_affinity_eV": 3.534}, "values": {"electron_barrier_eV": 1.404, "hole_barrier_eV": 1.87, "work_function_of_slab_underside_eV": 5.03, "vacuum_level_change_on_adding_sheet_eV": -0.087, "rigid_work_of_separation_J_per_m2": 0.218, "spacing_between_outer_planes_A": 3.583}, "cells": [{"contact_thickness": "2 layers", "contact_strains": [0.0159, 0.0159], "area_A2": 99.67, "weight": 0.274, "values": {"electron_barrier_eV": 1.433, "hole_barrier_eV": 1.841, "work_function_of_slab_underside_eV": 5.056, "vacuum_level_change_on_adding_sheet_eV": -0.085, "rigid_work_of_separation_J_per_m2": 0.212, "spacing_between_outer_planes_A": 3.62}, "largest_force_eV_per_A": 0.013, "structure_from_learned_potential": {"cell_A": [[10.728, 0.0, 0.0], [-5.364, 9.291, 0.0], [0.0, 0.0, 32.513]], "symbols": ["Ga", "Ga", "S", "S", "Ga", "Ga", "S", "S", "Ga", "Ga", "S", "S", "Ga", "Ga", "S", "S", "Ga", "Ga", "S", "S", "Ga", "Ga", "S", "S", "Ga", "Ga", "S", "S", "Ga", "Ga", "S", "S", "Ga", "Ga", "S", "S", "Te", "Te", "Te", "Te", "Te", "Te", "Te", "Zr", "Zr", "Zr", "Zr", "Zr", "Zr", "Zr", "Te", "Te", "Te", "Te", "Te", "Te", "Te", "Te", "Te", "Te", "Te", "Te", "Te", "Te", "Zr", "Zr", "Zr", "Zr", "Zr", "Zr", "Zr", "Te", "Te", "Te", "Te", "Te", "Te", "Te"], "positions_A": [[8.732, 0.05, 24.447], [8.736, 0.054, 22.006], [8.732, 2.122, 25.509], [8.74, 2.106, 20.907], [6.945, 3.149, 24.42], [6.948, 3.153, 21.97], [6.941, 5.211, 25.506], [6.934, 5.209, 20.874], [5.152, 6.234, 24.424], [5.147, 6.224, 21.975], [5.158, 8.301, 25.51], [5.14, 8.294, 20.914], [12.302, 0.048, 24.418], [12.299, 0.052, 21.966], [12.303, 2.114, 25.5], [12.3, 2.111, 20.873], [10.519, 3.15, 24.417], [10.525, 3.156, 21.966], [10.506, 5.214, 25.504], [10.508, 5.226, 20.888], [8.722, 6.245, 24.414], [8.715, 6.251, 21.962], [8.723, 8.309, 25.504], [8.726, 8.321, 20.886], [15.874, 0.056, 24.43], [15.864, 0.068, 21.984], [15.88, 2.124, 25.504], [15.886, 2.124, 20.891], [14.09, 3.144, 24.414], [14.084, 3.142, 21.962], [14.087, 5.208, 25.503], [14.069, 5.214, 20.9], [12.297, 6.243, 24.431], [12.29, 6.246, 21.986], [12.298, 8.312, 25.512], [12.302, 8.325, 20.942], [0.013, 0.017, 17.33], [3.834, 1.325, 17.34], [0.783, 3.979, 17.339], [-2.289, 6.636, 17.347], [7.658, 2.657, 17.339], [4.612, 5.313, 17.334], [1.542, 7.956, 17.314], [1.548, 1.763, 15.592], [5.373, 3.086, 15.601], [2.315, 5.737, 15.596], [-0.759, 8.395, 15.6], [-1.52, 4.414, 15.61], [6.146, 7.071, 15.605], [8.442, 0.437, 15.602], [-0.76, 2.219, 13.859], [3.078, 3.541, 13.851], [0.006, 6.191, 13.862], [-3.055, 8.847, 13.856], [6.908, 4.869, 13.864], [3.846, 7.524, 13.862], [6.138, 0.887, 13.86], [0.0, 0.0, 10.476], [3.831, 1.327, 10.476], [0.766, 3.982, 10.476], [-2.299, 6.636, 10.476], [7.663, 2.654, 10.476], [4.598, 5.309, 10.476], [1.532, 7.963, 10.476], [1.532, 1.77, 8.739], [5.364, 3.097, 8.739], [2.299, 5.751, 8.739], [-0.766, 8.406, 8.739], [-1.532, 4.424, 8.739], [6.13, 7.078, 8.739], [8.429, 0.442, 8.739], [-0.766, 2.212, 7.0], [3.065, 3.539, 7.0], [0.0, 6.194, 7.0], [-3.065, 8.848, 7.0], [6.896, 4.866, 7.0], [3.831, 7.521, 7.0], [6.13, 0.885, 7.0]]}, "structure_after_dft": {"cell_A": [[10.728, 0.0, 0.0], [-5.364, 9.291, 0.0], [0.0, 0.0, 32.513]], "symbols": ["Ga", "Ga", "S", "S", "Ga", "Ga", "S", "S", "Ga", "Ga", "S", "S", "Ga", "Ga", "S", "S", "Ga", "Ga", "S", "S", "Ga", "Ga", "S", "S", "Ga", "Ga", "S", "S", "Ga", "Ga", "S", "S", "Ga", "Ga", "S", "S", "Te", "Te", "Te", "Te", "Te", "Te", "Te", "Zr", "Zr", "Zr", "Zr", "Zr", "Zr", "Zr", "Te", "Te", "Te", "Te", "Te", "Te", "Te", "Te", "Te", "Te", "Te", "Te", "Te", "Te", "Zr", "Zr", "Zr", "Zr", "Zr", "Zr", "Zr", "Te", "Te", "Te", "Te", "Te", "Te", "Te"], "positions_A": [[8.729, 0.05, 24.427], [8.734, 0.05, 21.997], [8.729, 2.12, 25.488], [8.737, 2.106, 20.906], [6.941, 3.148, 24.408], [6.945, 3.149, 21.969], [6.938, 5.21, 25.488], [6.934, 5.208, 20.88], [5.148, 6.235, 24.412], [5.147, 6.228, 21.975], [5.154, 8.301, 25.489], [5.143, 8.294, 20.912], [12.299, 0.049, 24.407], [12.3, 0.05, 21.967], [12.3, 2.113, 25.484], [12.3, 2.11, 20.881], [10.516, 3.15, 24.406], [10.522, 3.152, 21.966], [10.504, 5.212, 25.487], [10.508, 5.22, 20.891], [8.72, 6.245, 24.404], [8.716, 6.248, 21.963], [8.72, 8.307, 25.486], [8.726, 8.316, 20.889], [15.871, 0.055, 24.416], [15.868, 0.062, 21.981], [15.878, 2.12, 25.486], [15.886, 2.12, 20.892], [14.087, 3.143, 24.405], [14.087, 3.142, 21.964], [14.085, 5.206, 25.486], [14.074, 5.212, 20.903], [12.295, 6.242, 24.42], [12.291, 6.242, 21.985], [12.296, 8.31, 25.489], [12.302, 8.317, 20.936], [0.014, 0.014, 17.273], [3.833, 1.325, 17.28], [0.783, 3.977, 17.282], [-2.288, 6.634, 17.29], [7.662, 2.657, 17.282], [4.615, 5.309, 17.279], [1.543, 7.957, 17.263], [1.544, 1.771, 15.525], [5.373, 3.094, 15.536], [2.312, 5.746, 15.535], [-0.76, 8.404, 15.539], [-1.522, 4.424, 15.546], [6.142, 7.079, 15.542], [8.44, 0.444, 15.54], [-0.761, 2.216, 13.794], [3.077, 3.541, 13.788], [0.007, 6.19, 13.798], [-3.054, 8.844, 13.792], [6.908, 4.868, 13.8], [3.845, 7.522, 13.798], [6.138, 0.885, 13.796], [0.0, 0.0, 10.552], [3.831, 1.327, 10.552], [0.766, 3.982, 10.552], [-2.299, 6.636, 10.552], [7.663, 2.654, 10.552], [4.598, 5.309, 10.552], [1.532, 7.963, 10.552], [1.532, 1.77, 8.812], [5.364, 3.097, 8.812], [2.299, 5.751, 8.812], [-0.766, 8.406, 8.812], [-1.532, 4.424, 8.812], [6.13, 7.078, 8.812], [8.429, 0.442, 8.812], [-0.766, 2.212, 7.068], [3.065, 3.539, 7.068], [0.0, 6.194, 7.068], [-3.065, 8.848, 7.068], [6.896, 4.866, 7.068], [3.831, 7.521, 7.068], [6.13, 0.885, 7.068]]}}, {"contact_thickness": "2 layers", "contact_strains": [-0.006, -0.006], "area_A2": 177.19, "weight": 0.726, "values": {"electron_barrier_eV": 1.394, "hole_barrier_eV": 1.881, "work_function_of_slab_underside_eV": 5.02, "vacuum_level_change_on_adding_sheet_eV": -0.088, "rigid_work_of_separation_J_per_m2": 0.22, "spacing_between_outer_planes_A": 3.568}, "largest_force_eV_per_A": 0.002, "structure_from_learned_potential": {"cell_A": [[14.304, 0.0, 0.0], [-7.152, 12.387, 0.0], [0.0, 0.0, 32.743]], "symbols": ["Ga", "Ga", "S", "S", "Ga", "Ga", "S", "S", "Ga", "Ga", "S", "S", "Ga", "Ga", "S", "S", "Ga", "Ga", "S", "S", "Ga", "Ga", "S", "S", "Ga", "Ga", "S", "S", "Ga", "Ga", "S", "S", "Ga", "Ga", "S", "S", "Ga", "Ga", "S", "S", "Ga", "Ga", "S", "S", "Ga", "Ga", "S", "S", "Ga", "Ga", "S", "S", "Ga", "Ga", "S", "S", "Ga", "Ga", "S", "S", "Ga", "Ga", "S", "S", "Te", "Te", "Te", "Te", "Te", "Te", "Te", "Te", "Te", "Te", "Te", "Te", "Te", "Zr", "Zr", "Zr", "Zr", "Zr", "Zr", "Zr", "Zr", "Zr", "Zr", "Zr", "Zr", "Zr", "Te", "Te", "Te", "Te", "Te", "Te", "Te", "Te", "Te", "Te", "Te", "Te", "Te", "Te", "Te", "Te", "Te", "Te", "Te", "Te", "Te", "Te", "Te", "Te", "Te", "Te", "Zr", "Zr", "Zr", "Zr", "Zr", "Zr", "Zr", "Zr", "Zr", "Zr", "Zr", "Zr", "Zr", "Te", "Te", "Te", "Te", "Te", "Te", "Te", "Te", "Te", "Te", "Te", "Te", "Te"], "positions_A": [[1.256, 5.265, 24.609], [1.247, 5.258, 22.159], [1.259, 7.322, 25.715], [1.226, 7.337, 21.116], [-0.536, 8.364, 24.664], [-0.544, 8.363, 22.222], [-0.53, 10.434, 25.743], [-0.534, 10.434, 21.167], [-2.317, 11.472, 24.664], [-2.319, 11.481, 22.223], [-2.315, 13.55, 25.715], [-2.295, 13.529, 21.117], [-4.101, 14.566, 24.61], [-4.101, 14.568, 22.16], [-4.103, 16.631, 25.686], [-4.111, 16.626, 21.069], [4.838, 5.268, 24.595], [4.838, 5.266, 22.144], [4.839, 7.328, 25.69], [4.816, 7.332, 21.067], [3.044, 8.356, 24.626], [3.038, 8.348, 22.18], [3.06, 10.423, 25.713], [3.029, 10.414, 21.114], [1.264, 11.461, 24.66], [1.268, 11.46, 22.219], [1.27, 13.54, 25.713], [1.27, 13.507, 21.113], [-0.518, 14.567, 24.626], [-0.509, 14.571, 22.179], [-0.526, 16.638, 25.689], [-0.519, 16.62, 21.066], [8.41, 5.277, 24.596], [8.411, 5.284, 22.144], [8.397, 7.337, 25.691], [8.408, 7.357, 21.07], [6.616, 8.366, 24.597], [6.609, 8.371, 22.145], [6.62, 10.431, 25.686], [6.619, 10.44, 21.07], [4.834, 11.46, 24.608], [4.831, 11.461, 22.157], [4.839, 13.529, 25.685], [4.834, 13.519, 21.064], [3.052, 14.563, 24.607], [3.061, 14.564, 22.157], [3.04, 16.629, 25.686], [3.045, 16.629, 21.069], [11.98, 5.273, 24.61], [11.976, 5.276, 22.16], [11.967, 7.33, 25.716], [11.971, 7.362, 21.119], [10.187, 8.376, 24.631], [10.178, 8.387, 22.184], [10.183, 10.441, 25.716], [10.209, 10.461, 21.121], [8.405, 11.471, 24.611], [8.398, 11.483, 22.161], [8.407, 13.539, 25.686], [8.418, 13.542, 21.068], [6.621, 14.562, 24.595], [6.619, 14.564, 22.142], [6.615, 16.623, 25.686], [6.605, 16.634, 21.067], [0.002, -0.001, 17.529], [3.84, 0.945, 17.518], [1.107, 3.807, 17.53], [-1.631, 6.659, 17.518], [-4.394, 9.515, 17.52], [7.695, 1.909, 17.522], [4.95, 4.764, 17.543], [2.216, 7.631, 17.523], [-0.545, 10.481, 17.496], [11.561, 2.86, 17.53], [8.81, 5.709, 17.542], [6.062, 8.58, 17.542], [3.308, 11.451, 17.519], [1.65, 1.575, 15.744], [5.497, 2.533, 15.752], [2.76, 5.39, 15.754], [0.016, 8.243, 15.74], [-2.751, 11.1, 15.739], [9.358, 3.482, 15.753], [6.609, 6.34, 15.766], [3.868, 9.207, 15.753], [1.107, 12.067, 15.74], [-1.089, 4.43, 15.745], [-3.841, 7.281, 15.752], [7.709, 10.149, 15.752], [12.112, 0.629, 15.744], [-0.544, 2.222, 13.954], [3.303, 3.179, 13.964], [0.563, 6.029, 13.961], [-2.196, 8.883, 13.963], [-4.953, 11.748, 13.96], [7.153, 4.133, 13.973], [4.414, 6.988, 13.974], [1.665, 9.848, 13.963], [6.051, 0.323, 13.962], [11.008, 5.076, 13.964], [8.256, 7.932, 13.973], [5.512, 10.799, 13.963], [9.909, 1.278, 13.96], [0.0, 0.0, 10.562], [3.851, 0.953, 10.562], [1.1, 3.812, 10.562], [-1.65, 6.67, 10.562], [-4.401, 9.529, 10.562], [7.702, 1.906, 10.562], [4.951, 4.764, 10.562], [2.201, 7.623, 10.562], [-0.55, 10.482, 10.562], [11.553, 2.859, 10.562], [8.802, 5.717, 10.562], [6.052, 8.576, 10.562], [3.301, 11.434, 10.562], [1.65, 1.588, 8.783], [5.501, 2.541, 8.783], [2.751, 5.4, 8.783], [0.0, 8.258, 8.783], [-2.751, 11.117, 8.783], [9.352, 3.494, 8.783], [6.602, 6.352, 8.783], [3.851, 9.211, 8.783], [1.1, 12.07, 8.783], [-1.1, 4.447, 8.783], [-3.851, 7.305, 8.783], [7.702, 10.164, 8.783], [12.103, 0.635, 8.783], [-0.55, 2.223, 7.0], [3.301, 3.176, 7.0], [0.55, 6.035, 7.0], [-2.201, 8.894, 7.0], [-4.951, 11.752, 7.0], [7.152, 4.129, 7.0], [4.401, 6.988, 7.0], [1.65, 9.846, 7.0], [6.052, 0.318, 7.0], [11.003, 5.082, 7.0], [8.252, 7.941, 7.0], [5.501, 10.799, 7.0], [9.903, 1.27, 7.0]]}, "structure_after_dft": {"cell_A": [[14.304, 0.0, 0.0], [-7.152, 12.387, 0.0], [0.0, 0.0, 32.743]], "symbols": ["Ga", "Ga", "S", "S", "Ga", "Ga", "S", "S", "Ga", "Ga", "S", "S", "Ga", "Ga", "S", "S", "Ga", "Ga", "S", "S", "Ga", "Ga", "S", "S", "Ga", "Ga", "S", "S", "Ga", "Ga", "S", "S", "Ga", "Ga", "S", "S", "Ga", "Ga", "S", "S", "Ga", "Ga", "S", "S", "Ga", "Ga", "S", "S", "Ga", "Ga", "S", "S", "Ga", "Ga", "S", "S", "Ga", "Ga", "S", "S", "Ga", "Ga", "S", "S", "Te", "Te", "Te", "Te", "Te", "Te", "Te", "Te", "Te", "Te", "Te", "Te", "Te", "Zr", "Zr", "Zr", "Zr", "Zr", "Zr", "Zr", "Zr", "Zr", "Zr", "Zr", "Zr", "Zr", "Te", "Te", "Te", "Te", "Te", "Te", "Te", "Te", "Te", "Te", "Te", "Te", "Te", "Te", "Te", "Te", "Te", "Te", "Te", "Te", "Te", "Te", "Te", "Te", "Te", "Te", "Zr", "Zr", "Zr", "Zr", "Zr", "Zr", "Zr", "Zr", "Zr", "Zr", "Zr", "Zr", "Zr", "Te", "Te", "Te", "Te", "Te", "Te", "Te", "Te", "Te", "Te", "Te", "Te", "Te"], "positions_A": [[1.254, 5.265, 24.551], [1.249, 5.258, 22.112], [1.257, 7.322, 25.643], [1.23, 7.333, 21.067], [-0.538, 8.365, 24.594], [-0.544, 8.363, 22.163], [-0.531, 10.433, 25.665], [-0.532, 10.431, 21.108], [-2.318, 11.472, 24.593], [-2.316, 11.478, 22.163], [-2.316, 13.546, 25.643], [-2.296, 13.529, 21.066], [-4.103, 14.565, 24.551], [-4.1, 14.566, 22.112], [-4.104, 16.629, 25.622], [-4.11, 16.624, 21.026], [4.835, 5.268, 24.538], [4.836, 5.264, 22.097], [4.837, 7.328, 25.623], [4.819, 7.329, 21.025], [3.042, 8.357, 24.565], [3.037, 8.348, 22.128], [3.056, 10.422, 25.642], [3.033, 10.412, 21.064], [1.262, 11.461, 24.59], [1.267, 11.457, 22.16], [1.268, 13.537, 25.642], [1.27, 13.508, 21.064], [-0.521, 14.566, 24.564], [-0.51, 14.567, 22.128], [-0.527, 16.635, 25.623], [-0.52, 16.62, 21.025], [8.409, 5.277, 24.539], [8.412, 5.281, 22.098], [8.397, 7.336, 25.624], [8.408, 7.353, 21.028], [6.614, 8.368, 24.54], [6.61, 8.37, 22.098], [6.619, 10.43, 25.622], [6.62, 10.437, 21.026], [4.832, 11.461, 24.549], [4.832, 11.458, 22.11], [4.838, 13.528, 25.619], [4.833, 13.518, 21.024], [3.05, 14.564, 24.549], [3.058, 14.563, 22.11], [3.039, 16.629, 25.622], [3.045, 16.628, 21.026], [11.979, 5.274, 24.552], [11.976, 5.275, 22.113], [11.968, 7.331, 25.645], [11.971, 7.356, 21.069], [10.187, 8.376, 24.568], [10.181, 8.385, 22.133], [10.184, 10.44, 25.644], [10.207, 10.456, 21.07], [8.404, 11.471, 24.552], [8.4, 11.479, 22.113], [8.406, 13.537, 25.621], [8.419, 13.538, 21.026], [6.62, 14.562, 24.536], [6.62, 14.562, 22.094], [6.615, 16.622, 25.621], [6.607, 16.632, 21.027], [-0.004, -0.0, 17.48], [3.835, 0.944, 17.471], [1.103, 3.806, 17.481], [-1.633, 6.66, 17.469], [-4.4, 9.514, 17.473], [7.691, 1.912, 17.476], [4.946, 4.764, 17.494], [2.213, 7.631, 17.475], [-0.55, 10.482, 17.454], [11.559, 2.861, 17.481], [8.808, 5.71, 17.493], [6.056, 8.581, 17.493], [3.302, 11.453, 17.471], [1.646, 1.585, 15.69], [5.493, 2.542, 15.702], [2.755, 5.4, 15.702], [0.009, 8.256, 15.689], [-2.756, 11.111, 15.689], [9.352, 3.495, 15.701], [6.603, 6.352, 15.715], [3.858, 9.219, 15.7], [1.099, 12.077, 15.69], [-1.093, 4.442, 15.69], [-3.846, 7.295, 15.7], [7.702, 10.161, 15.7], [12.105, 0.641, 15.69], [-0.549, 2.223, 13.908], [3.299, 3.18, 13.918], [0.559, 6.032, 13.914], [-2.2, 8.885, 13.916], [-4.956, 11.747, 13.914], [7.148, 4.133, 13.928], [4.41, 6.989, 13.928], [1.659, 9.85, 13.916], [6.046, 0.323, 13.916], [11.003, 5.076, 13.917], [8.252, 7.932, 13.927], [5.507, 10.8, 13.917], [9.902, 1.277, 13.914], [0.0, 0.0, 10.702], [3.851, 0.953, 10.702], [1.1, 3.812, 10.702], [-1.65, 6.67, 10.702], [-4.401, 9.529, 10.702], [7.702, 1.906, 10.702], [4.951, 4.764, 10.702], [2.201, 7.623, 10.702], [-0.55, 10.482, 10.702], [11.553, 2.859, 10.702], [8.802, 5.717, 10.702], [6.052, 8.576, 10.702], [3.301, 11.434, 10.702], [1.65, 1.588, 8.926], [5.501, 2.541, 8.926], [2.751, 5.4, 8.926], [0.0, 8.258, 8.926], [-2.751, 11.117, 8.926], [9.352, 3.494, 8.926], [6.602, 6.352, 8.926], [3.851, 9.211, 8.926], [1.1, 12.07, 8.926], [-1.1, 4.447, 8.926], [-3.851, 7.305, 8.926], [7.702, 10.164, 8.926], [12.103, 0.635, 8.926], [-0.55, 2.223, 7.142], [3.301, 3.176, 7.142], [0.55, 6.035, 7.142], [-2.201, 8.894, 7.142], [-4.951, 11.752, 7.142], [7.152, 4.129, 7.142], [4.401, 6.988, 7.142], [1.65, 9.846, 7.142], [6.052, 0.318, 7.142], [11.003, 5.082, 7.142], [8.252, 7.941, 7.142], [5.501, 10.799, 7.142], [9.903, 1.27, 7.142]]}}], "run_times": ["starting structure from the learned potential PET-MAD, 2 runs (78 to 142 atoms): 24 to 32 s each on 16 vCPUs (Intel Xeon).", "r²SCAN+rVV10 relaxation in our DFT code (78 atoms): 410 s on 16 vCPUs (Intel Xeon).", "r²SCAN+rVV10 single point in our DFT code, 2 runs (78 to 142 atoms): 197 to 334 s each on 60 vCPUs (AMD EPYC).", "r²SCAN+rVV10 single points on the whole and its two parts in our DFT code (78 atoms): 95 s on 16 vCPUs (AMD EPYC).", "r²SCAN+rVV10 relaxation in our DFT code (142 atoms): 1,351 s on 60 vCPUs (AMD EPYC).", "r²SCAN+rVV10 single points on the whole and its two parts in our DFT code (142 atoms): 326 s on 60 vCPUs (AMD EPYC)."]}